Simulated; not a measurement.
{"formula": "ScRuB2", "space_group": "Pnma", "property": "orbital make-up of the electronic states", "method": {"name": "r²SCAN, with Löwdin's projections of the states", "program": "our DFT code", "known_error": "In our tests on 61 crystals, our DFT code and VASP agreed within 0.05 eV on a centre and 1 point on a share nine times in ten, but another choice of orbitals often changes a share by 10 to 60% of itself, and typically moves a centre by 0.1 eV, or by 0.3 for an early metal's d and 0.7 for a metal's p."}, "notes": ["Our DFT code projects the states on free atoms' orbitals, made orthogonal by Löwdin's method, and our own script averages over energy, so counts and shares are approximate.", "A shell's centre is the mean energy of the middle 80% of its filled states, over all its element's atoms, and its marks are the means around their 10% and 90% points. Its count includes its share of the bonds, so a formally empty shell has one too.", "Energies are from the Fermi level, and states are counted down to −12 eV, or −17 for Sc 3d and B 2p. A shell may have gaps between its marks, so its centre is a mean and needn't be a level. Weight in a distant band can pull a mark far out, and the centre too.", "Densities of states are of both spins, and are converged to about 5%, except beside narrow peaks and in dips. Those at the Fermi level are averaged over about 0.1 eV, so beside a steep edge they take in its tail.", "The rest of the states lies in shells that aren't named, such as most elements' outer s, or in no orbital, as between the atoms. Most metals' empty p shells aren't projected on, so their neighbours' counts and shares take in part of that weight.", "The d shell of Sc is wide enough to take in part of the neighbours' states, so its weight in the filled states and at the Fermi level can be too high."], "values": {"filled_shells": {"Sc 3d": {"electrons_per_atom": 1.8, "centre_eV": -2.45, "lower_mark_eV": -6.7, "upper_mark_eV": -0.4}, "Ru 4d": {"electrons_per_atom": 7.1, "centre_eV": -3.16, "lower_mark_eV": -6.3, "upper_mark_eV": -0.9}, "B 2p": {"electrons_per_atom": 2.6, "centre_eV": -4.27, "lower_mark_eV": -8.6, "upper_mark_eV": -1.1}}, "states_at_the_fermi_level_per_eV_per_atom": 0.5, "mean_states_per_eV_per_atom_in_ranges_from_the_fermi_level": {"−1.5 to 0 eV": 0.47, "−0.3 to 0 eV": 0.59, "0 to 0.3 eV": 0.43, "0 to 1.5 eV": 0.29}, "shares_at_the_fermi_level_percent": {"Ru 4d": 49, "B 2p": 24, "Sc 3d": 21, "the rest": 6}, "states_at_the_fermi_level_per_eV_per_atom_of_its_element": {"Sc 3d": 0.42, "Ru 4d": 0.99, "B 2p": 0.24}}, "structure": {"cell": {"a": 5.646, "b": 5.172, "c": 6.132}, "sites": [["Sc", "4c", 0.0112, 0.25, 0.1705], ["Ru", "4c", 0.1805, 0.25, 0.679], ["B", "8d", 0.1415, 0.582, 0.4668]], "relaxed_in": "r²SCAN", "starting_structure": "a calculated one, made by putting other elements into a structure from the Materials Project or the Crystallography Open Database and relaxing it with the learned potential PET-OMat"}, "ground_state": {"method": "r²SCAN", "program": "our DFT code", "energy_above_hull_meV_per_atom": 22, "magnetic_order": "none"}, "notes_on_the_results": {"notes": ["Within 1.5 eV of the Fermi level the density of states, per eV and atom and averaged over about 0.1 eV, is highest (0.71) at −1.05 eV. Within 1.5 eV of the Fermi level it is lowest (0.065) at +0.85 eV."]}, "run_times": {"this_property": ["Our DFT code, r²SCAN single point with density of states (16 atoms, 294 k-points, 1,716-point k-mesh for the density of states): 31 s on 16 vCPUs (AMD EPYC)."]}}